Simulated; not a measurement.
{"formula": "Mn(H2SO4)2(HSO4)2", "space_group": "P2_1/c", "property": "magnetic ground state among collinear orders", "method": {"name": "r²SCAN+U+rVV10 (U = 1.7 eV on Mn)", "program": "dft", "known_error": "On oxides and halides with a U in our tests, it told rightly whether a magnet has a net moment or is an antiferromagnet in 158 of 184, missed measured ordered moments by 0.3 μB on average, and gave an order to 10 of 11 that really have none. Its competing phases and elements may have used one too. Put on one zero, their energies agreed within 0.13 meV per atom in nine of ten, but about one magnetic run in fifty ended in another state."}, "notes": ["The moments are spins alone, and a site's is that within a sphere whose radius is about 0.4 of its atom's shortest bond.", "In our tests on oxides of divalent Mn or Ni, the gap in r²SCAN with a U was mostly too narrow, by up to 1.8 eV."], "caution": "Some of these results are doubtful; see the notes after them.", "values": {"magnetic_order": "ferromagnetic", "kind_of_order_is_decided_in_this_method": false, "net_moment_μB_per_formula_unit": 5.0, "magnetisation_T": 0.2, "site_moments_μB": {"Mn": 4.26}, "list_of_orders": [{"order": "spins opposed in all of the Mn–Mn pairs at 5.10 Å, none at 7.75 Å and none at 8.56 Å", "energy_meV_per_magnetic_atom": -0.4}, {"order": "spins opposed in all of the Mn–Mn pairs at 5.10 Å, none at 7.75 Å and half at 8.56 Å", "energy_meV_per_magnetic_atom": -0.4}, {"order": "spins opposed in all of the Mn–Mn pairs at 5.10 Å, all at 7.75 Å and half at 8.56 Å", "energy_meV_per_magnetic_atom": -0.4}, {"order": "spins opposed in all of the Mn–Mn pairs at 5.10 Å, none at 7.75 Å and all at 8.56 Å", "energy_meV_per_magnetic_atom": -0.4}, {"order": "parallel spins", "energy_meV_per_magnetic_atom": 0}]}, "structure": {"cell": {"a": 5.104, "b": 15.274, "c": 7.752, "beta": 104.93}, "sites": [["Mn", "2a", 0, 0, 0], ["H", "4e", 0.1539, 0.2267, 0.7915], ["H", "4e", 0.2745, 0.5254, 0.0875], ["H", "4e", 0.4566, 0.7404, 0.8662], ["S", "4e", 0.1407, 0.6698, 0.2498], ["S", "4e", 0.4173, 0.0858, 0.7497], ["O", "4e", 0.0258, 0.1137, 0.1726], ["O", "4e", 0.0328, 0.2429, 0.3584], ["O", "4e", 0.2855, 0.6302, 0.1335], ["O", "4e", 0.2678, 0.0397, 0.5734], ["O", "4e", 0.3005, 0.0576, 0.8925], ["O", "4e", 0.2947, 0.5661, 0.7144], ["O", "4e", 0.3378, 0.7151, 0.4079], ["O", "4e", 0.36, 0.179, 0.7071]], "relaxed_in": "r²SCAN+U+rVV10 (U = 1.7 eV on Mn)", "starting_structure": "a calculated one from the Materials Project"}, "ground_state": {"method": "r²SCAN+U+rVV10", "program": "dft", "energy_above_hull_meV_per_atom": 0}, "notes_on_the_results": {"notes": ["By their coarse meshes of k-points, the list's energies can be several meV off.", "The lowest orders that were compared lie within 1 meV per magnetic atom of each other, so in this method the crystal would order only below about 10 K, if at all, unless other pairs of spins couple more strongly.", "The magnetic order is undecided, since the lowest states are too close to rank with confidence. One of them has opposed spins and no net moment, and the values are for another.", "No state is clearly lower than this one, of those found from 13 collinear starts. The list's distances and energies, per Mn, are from rougher runs with fewer k-points, on the structure relaxed from parallel spins. With the full k-points, and relaxed only where that promised a gain, the best other state lies 0.4 meV per Mn lower. That is so slight that parallel spins are shown by convention. The gap depends on the order: in r²SCAN+U+rVV10 and on the same k-points, another state, with opposed spins and no net moment, has a gap that is 0.24 eV wider. The list leaves out further states, from 0.0 up."]}}